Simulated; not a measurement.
{"formula": "CaAgAu4", "space_group": "F-43m", "property": "orbital make-up of the electronic states", "method": {"name": "r²SCAN, with Löwdin's projections of the states", "program": "our DFT code", "known_error": "In our tests on 61 crystals, our DFT code and VASP agreed within 0.05 eV on a centre and 1 point on a share nine times in ten, but another choice of orbitals often changes a share by 10 to 60% of itself, and typically moves a centre by 0.1 eV, or by 0.3 for an early metal's d and 0.7 for a metal's p."}, "notes": ["Our DFT code projects the states on free atoms' orbitals, made orthogonal by Löwdin's method, and our own script averages over energy, so counts and shares are approximate.", "A shell's centre is the mean energy of the middle 80% of its filled states, over all its element's atoms, and its marks are the means around their 10% and 90% points. Its count includes its share of the bonds, so a formally empty shell has one too.", "Energies are from the Fermi level, and states are counted down to −12 eV. A shell may have gaps between its marks, so its centre is a mean and needn't be a level. Weight in a distant band can pull a mark far out, and the centre too.", "Densities of states are of both spins, and are converged to about 5%, except beside narrow peaks and in dips. Those at the Fermi level are averaged over about 0.1 eV, so beside a steep edge they take in its tail.", "The empty d shell of Ca is projected on for the shares, and not for the counts.", "The d shell of Ca is wide enough to take in part of the neighbours' states, so its weight at the Fermi level can be too high.", "These states are calculated without spin–orbit coupling, which would split Au 5d."], "caution": "Some of these results are doubtful; see the notes after them.", "values": {"filled_shells": {"Ag 4d": {"electrons_per_atom": 9.9, "centre_eV": -4.53, "lower_mark_eV": -5.6, "upper_mark_eV": -3.6}, "Au 5d": {"electrons_per_atom": 9.8, "centre_eV": -4.83, "lower_mark_eV": -6.6, "upper_mark_eV": -3.1}}, "states_at_the_fermi_level_per_eV_per_atom": 0.29, "mean_states_per_eV_per_atom_in_ranges_from_the_fermi_level": {"−1.5 to 0 eV": 0.23, "−0.3 to 0 eV": 0.26, "0 to 0.3 eV": 0.38, "0 to 1.5 eV": 0.33}, "shares_at_the_fermi_level_percent": {"Au 5d": 19, "Ca 3d": 13, "Ag 4d": 1, "the rest": 67}, "states_at_the_fermi_level_per_eV_per_atom_of_its_element": {"Ca 3d": 0.23, "Ag 4d": 0.017, "Au 5d": 0.081}}, "structure": {"cell": {"a": 7.805}, "sites": [["Ca", "4a", 0, 0, 0], ["Ag", "4c", 0.25, 0.25, 0.25], ["Au", "16e", 0.6246, 0.6246, 0.6246]], "relaxed_in": "r²SCAN", "starting_structure": "a calculated one from the Open Quantum Materials Database"}, "ground_state": {"method": "r²SCAN", "program": "our DFT code", "energy_above_hull_meV_per_atom": 12, "magnetic_order": "none"}, "notes_on_the_results": {"notes": ["Within 1.5 eV of the Fermi level the density of states, per eV and atom and averaged over about 0.1 eV, is highest (0.48) at +0.45 eV. It stays above half of that from −0.38 to +0.97 eV. Within 1.5 eV of the Fermi level it is lowest (0.11) at the upper end of that range.", "The rest of the states lies in shells that aren't named, such as most elements' outer s, or in no orbital, as between the atoms. At the Fermi level it is so large that the named shells are a poor description. Most metals' empty p shells aren't projected on, so their neighbours' counts and shares take in part of that weight."]}, "run_times": {"this_property": ["Our DFT code, r²SCAN single point with density of states, 2 runs (6 atoms, 8×8×8 k-mesh, 15×15×15 k-mesh for the density of states): 32 to 35 s each on 4 vCPUs (AMD EPYC).", "Of these, the runs added for the analysis of the shells (methods run: r²SCAN) used 2.3 vCPU-minutes.", "Of these, the runs added for the analysis of the Fermi level (methods run: r²SCAN) used 2.1 vCPU-minutes.", "A calculation may also rest on runs that weren't added for it."]}}